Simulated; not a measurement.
{"formula": "Hf3Ti2Sb3", "space_group": "P6_3/mcm", "property": "Bader charges", "method": {"name": "r²SCAN, with Bader's analysis of the density", "program": "our DFT code", "known_error": "In our tests on over 100 crystals, our DFT code's and VASP's mean charges of an element differed by 0.01 e in the median, and by about 0.3 e at most, in perchlorates, where our DFT code's match a calculation with all the electrons."}, "notes": ["A Bader charge is not an oxidation state: in a salt it's usually smaller, and in an alloy it also counts how the atoms share the space.", "Our own script averages the atoms' charges, and gives any maximum of the density on a bond between two like atoms of a non-metal or metalloid to those atoms.", "Electrons between the atoms, as in an electride, count as an atom's unless the density has a maximum there.", "The values leave out spin–orbit coupling."], "structure": {"cell": {"a": 8.219, "c": 5.516}, "sites": [["Hf", "6g", 0.238, 0, 0.25], ["Ti", "4d", "1/3", "2/3", 0], ["Sb", "6g", 0.6016, 0, 0.25]], "relaxed_in": "r²SCAN", "starting_structure": "a calculated one from the Alexandria database"}, "values": {"mean_charges_e": {"Hf": 1.05, "Ti": 0.98, "Sb": -1.7}, "mean_basin_volumes_Å3": {"Hf": 17.9, "Ti": 12.1, "Sb": 27.8}}, "ground_state": {"method": "r²SCAN", "program": "our DFT code", "energy_above_hull_meV_per_atom": 29, "magnetic_order": "none"}, "run_times": {"this_property": ["Our DFT code, r²SCAN single point with Bader charges (16 atoms, 324 k-points): 46 s on 4 vCPUs (AMD EPYC)."]}}